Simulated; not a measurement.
{"material": "monolayer GaTe on Pt(100)", "family": "contacts to monolayer semiconductors", "design": {"channel": "GaTe", "contact": "Pt", "face": "(100)"}, "system": "monolayer GaTe on Pt(100)", "channel": "GaTe", "contact": "Pt", "contact_structure": "fcc", "contact_face": "(100)", "method": "One unstrained sheet on a slab of the contact, relaxed in r²SCAN+rVV10 by our DFT code, with 0.1 eV of Gaussian smearing, from a structure that the learned potential PET-MAD had chosen and relaxed. The free sheet's HSE06 band edges, with spin–orbit shifts from r²SCAN in VASP, are placed by the electrostatic potential at the sheet's innermost atoms. The values are the cells' weighted mean.", "check_against_measurements": {"summary": "Against published spectra of 18 monolayers on clean conductors (such as those of Bruix et al.), hole barriers were 0.20 eV off (root mean square, and 0.64 at worst), and the change from one channel to another 0.13 eV off, while three monolayer transistors' electron barriers (Xing et al. and Liu et al.) were 0.16 to 0.63 eV under the calculated ones. The change from one contact to another is much less sure: in those spectra it was 0.23 eV off, no better than predicting no change (0.20), and in devices, mostly of thicker flakes that were calculated as one sheet, it was 0.34 eV off against 0.42, a gain that rests on one laboratory's series, with only 5 of 14 large calculated changes measured at half their size or more. One more measured contact gave no result, as its relaxation didn't settle. A later comparison, with one spectrum each of MoSSe, WSSe, PtTe₂, phosphorene, arsenene and PbI₂ (such as that of Sakano et al.), was worse: their hole barriers were 0.38 eV off (0.73 for phosphorene), and a change of channel 0.41 eV, against 0.73 for predicting none. Beyond those, only the dichalcogenides of Mo and W, PtSe₂, InSe and GaSe were compared. The other properties, the metallic compounds and most of the other contacts weren't.", "properties": {"electron barrier": {"bar": "missed, with an error of 0.23 eV in a change of contact in spectra, against 0.20 for predicting no change, though it met the bar in devices and, over all the spectra, for a change of channel", "least_change_taken_as_resolved": "0.45 eV"}, "hole barrier": {"bar": "missed, with an error of 0.23 eV in a change of contact in spectra, against 0.20 for predicting no change, though it met the bar in devices and, over all the spectra, for a change of channel", "least_change_taken_as_resolved": "0.45 eV"}}, "failed": {"a barrier's change between two contacts, against spectra": "an error in a change of 0.23 eV, against a bar of 0.40 and 0.20 for predicting no change, though it beat that against devices"}}, "limits": "This is an ideal, clean and static contact to an undoped sheet, unlike a metal that is evaporated straight onto one. The free sheet's edges are moved rigidly, which leaves out the contact's screening of the gap and the mixing of their states. Barriers read from transistors can be far lower. Only pure Fe, Co and Ni have spin, and no charge density wave is looked for, though a contact's free top layer can relax into one. The sheet can shift one thin slab's work function by up to about 0.3 eV.", "caution": "Some of these results are doubtful; see the notes after them.", "definitions": "The electron barrier is the sheet's conduction edge less the Fermi level, and the hole barrier the Fermi level less its valence edge. The spacing is between the two facing planes of atoms. The work of separation parts the two without letting either relax.", "free_sheet": {"structure": "GaSe type", "lattice_A": [4.064, 4.064], "ionisation_energy_eV": 5.626, "electron_affinity_eV": 3.504}, "values": {"electron_barrier_eV": 0.95, "hole_barrier_eV": 1.173, "work_function_of_slab_underside_eV": 5.82, "vacuum_level_change_on_adding_sheet_eV": -1.353, "rigid_work_of_separation_J_per_m2": 1.564, "spacing_between_outer_planes_A": 2.313}, "cells": [{"contact_thickness": "5 planes", "contact_strains": [0.0145, -0.0238], "area_A2": 114.42, "weight": 0.5, "values": {"electron_barrier_eV": 0.953, "hole_barrier_eV": 1.17, "work_function_of_slab_underside_eV": 5.816, "vacuum_level_change_on_adding_sheet_eV": -1.345, "rigid_work_of_separation_J_per_m2": 1.556, "spacing_between_outer_planes_A": 2.318}, "largest_force_eV_per_A": 0.033, "structure_from_learned_potential": {"cell_A": [[8.128, 0.0, 0.0], [-0.0, 14.078, 0.0], [0.0, 0.0, 29.391]], "symbols": ["Ga", "Ga", "Te", "Te", "Ga", "Ga", "Te", "Te", "Ga", "Ga", "Te", "Te", "Ga", "Ga", "Te", "Te", "Ga", "Ga", "Te", "Te", "Ga", "Ga", "Te", "Te", "Ga", "Ga", "Te", "Te", "Ga", "Ga", "Te", "Te", "Pt", "Pt", "Pt", "Pt", "Pt", "Pt", "Pt", "Pt", "Pt", "Pt", "Pt", "Pt", "Pt", "Pt", "Pt", "Pt", "Pt", "Pt", "Pt", "Pt", "Pt", "Pt", "Pt", "Pt", "Pt", "Pt", "Pt", "Pt", "Pt", "Pt", "Pt", "Pt", "Pt", "Pt", "Pt", "Pt", "Pt", "Pt", "Pt", "Pt", "Pt", "Pt", "Pt", "Pt", "Pt", "Pt", "Pt", "Pt", "Pt", "Pt", "Pt", "Pt", "Pt", "Pt", "Pt", "Pt", "Pt", "Pt", "Pt", "Pt", "Pt", "Pt", "Pt", "Pt", "Pt", "Pt", "Pt", "Pt", "Pt", "Pt", "Pt", "Pt", "Pt", "Pt", "Pt"], "positions_A": [[8.109, 13.862, 20.874], [8.113, 13.807, 18.401], [8.11, 16.194, 22.23], [8.111, 16.309, 17.448], [12.173, 13.958, 20.974], [12.174, 13.944, 18.523], [12.173, 16.236, 22.38], [12.182, 16.318, 17.217], [10.174, 17.439, 21.088], [10.212, 17.436, 18.657], [10.126, 19.774, 22.391], [10.122, 19.779, 17.419], [8.108, 20.949, 21.088], [8.111, 21.062, 18.649], [8.111, 23.34, 22.279], [8.117, 23.387, 17.332], [14.172, 17.438, 21.092], [14.141, 17.44, 18.662], [14.214, 19.776, 22.387], [14.215, 19.786, 17.436], [12.167, 20.96, 21.136], [12.161, 20.914, 18.707], [12.173, 23.318, 22.375], [12.181, 23.122, 17.21], [10.182, 24.461, 20.999], [10.259, 24.457, 18.545], [10.141, 26.831, 22.224], [10.227, 26.792, 17.152], [14.165, 24.459, 21.001], [14.101, 24.454, 18.547], [14.206, 26.83, 22.224], [14.125, 26.79, 17.156], [5.423, 11.234, 14.924], [5.431, 8.454, 14.936], [5.421, 5.628, 14.942], [5.431, 2.812, 14.932], [5.428, 0.046, 14.919], [2.702, 11.235, 14.923], [2.69, 8.451, 14.934], [2.719, 5.631, 14.94], [2.692, 2.814, 14.928], [2.7, 0.043, 14.918], [-0.002, 11.265, 14.933], [-0.004, 8.359, 14.929], [0.003, 5.609, 14.943], [-0.002, 2.85, 14.959], [-0.0, -0.017, 14.894], [6.773, 12.67, 12.935], [6.773, 9.854, 12.935], [6.773, 7.039, 12.935], [6.773, 4.223, 12.935], [6.773, 1.408, 12.935], [4.064, 12.67, 12.935], [4.064, 9.854, 12.935], [4.064, 7.039, 12.935], [4.064, 4.223, 12.935], [4.064, 1.408, 12.935], [1.355, 12.67, 12.935], [1.355, 9.854, 12.935], [1.355, 7.039, 12.935], [1.355, 4.223, 12.935], [1.355, 1.408, 12.935], [0.0, 0.0, 10.935], [0.0, 11.262, 10.935], [0.0, 8.446, 10.935], [0.0, 5.631, 10.935], [0.0, 2.816, 10.935], [5.418, 0.0, 10.935], [5.418, 11.262, 10.935], [5.418, 8.446, 10.935], [5.418, 5.631, 10.935], [5.418, 2.816, 10.935], [2.709, 0.0, 10.935], [2.709, 11.262, 10.935], [2.709, 8.446, 10.935], [2.709, 5.631, 10.935], [2.709, 2.816, 10.935], [1.355, 1.408, 8.938], [1.355, 12.67, 8.938], [1.355, 9.854, 8.938], [1.355, 7.039, 8.938], [1.355, 4.223, 8.938], [6.773, 1.408, 8.938], [6.773, 12.67, 8.938], [6.773, 9.854, 8.938], [6.773, 7.039, 8.938], [6.773, 4.223, 8.938], [4.064, 1.408, 8.938], [4.064, 12.67, 8.938], [4.064, 9.854, 8.938], [4.064, 7.039, 8.938], [4.064, 4.223, 8.938], [2.709, 2.816, 7.0], [2.709, 0.0, 7.0], [2.709, 11.262, 7.0], [2.709, 8.446, 7.0], [2.709, 5.631, 7.0], [0.0, 2.816, 7.0], [0.0, 0.0, 7.0], [0.0, 11.262, 7.0], [0.0, 8.446, 7.0], [0.0, 5.631, 7.0], [5.418, 2.816, 7.0], [5.418, 0.0, 7.0], [5.418, 11.262, 7.0], [5.418, 8.446, 7.0], [5.418, 5.631, 7.0]]}, "structure_after_dft": {"cell_A": [[8.128, 0.0, 0.0], [-0.0, 14.078, 0.0], [0.0, 0.0, 29.391]], "symbols": ["Ga", "Ga", "Te", "Te", "Ga", "Ga", "Te", "Te", "Ga", "Ga", "Te", "Te", "Ga", "Ga", "Te", "Te", "Ga", "Ga", "Te", "Te", "Ga", "Ga", "Te", "Te", "Ga", "Ga", "Te", "Te", "Ga", "Ga", "Te", "Te", "Pt", "Pt", "Pt", "Pt", "Pt", "Pt", "Pt", "Pt", "Pt", "Pt", "Pt", "Pt", "Pt", "Pt", "Pt", "Pt", "Pt", "Pt", "Pt", "Pt", "Pt", "Pt", "Pt", "Pt", "Pt", "Pt", "Pt", "Pt", "Pt", "Pt", "Pt", "Pt", "Pt", "Pt", "Pt", "Pt", "Pt", "Pt", "Pt", "Pt", "Pt", "Pt", "Pt", "Pt", "Pt", "Pt", "Pt", "Pt", "Pt", "Pt", "Pt", "Pt", "Pt", "Pt", "Pt", "Pt", "Pt", "Pt", "Pt", "Pt", "Pt", "Pt", "Pt", "Pt", "Pt", "Pt", "Pt", "Pt", "Pt", "Pt", "Pt", "Pt", "Pt", "Pt", "Pt"], "positions_A": [[8.11, 13.87, 20.884], [8.109, 13.814, 18.407], [8.111, 16.211, 22.19], [8.113, 16.305, 17.404], [12.171, 13.945, 20.93], [12.165, 13.928, 18.466], [12.173, 16.24, 22.3], [12.178, 16.32, 17.155], [10.168, 17.451, 21.042], [10.219, 17.451, 18.605], [10.131, 19.788, 22.318], [10.096, 19.803, 17.36], [8.11, 20.968, 21.038], [8.107, 21.128, 18.589], [8.111, 23.332, 22.267], [8.114, 23.457, 17.253], [14.18, 17.448, 21.044], [14.136, 17.448, 18.608], [14.211, 19.788, 22.312], [14.23, 19.808, 17.38], [12.168, 20.968, 21.066], [12.157, 20.959, 18.628], [12.173, 23.313, 22.321], [12.178, 23.176, 17.129], [10.167, 24.456, 20.986], [10.262, 24.483, 18.522], [10.144, 26.83, 22.193], [10.191, 26.804, 17.081], [14.181, 24.454, 20.987], [14.093, 24.481, 18.523], [14.202, 26.83, 22.19], [14.147, 26.807, 17.092], [5.422, 11.237, 14.911], [5.442, 8.447, 14.919], [5.414, 5.625, 14.923], [5.444, 2.815, 14.92], [5.425, 0.051, 14.907], [2.709, 11.238, 14.909], [2.683, 8.446, 14.917], [2.727, 5.626, 14.92], [2.681, 2.817, 14.918], [2.705, 0.05, 14.906], [0.001, 11.279, 14.951], [-0.002, 8.375, 14.907], [0.004, 5.612, 14.912], [-0.001, 2.835, 14.938], [0.0, -0.028, 14.848], [6.773, 12.67, 12.918], [6.773, 9.854, 12.918], [6.773, 7.039, 12.918], [6.773, 4.223, 12.918], [6.773, 1.408, 12.918], [4.064, 12.67, 12.918], [4.064, 9.854, 12.918], [4.064, 7.039, 12.918], [4.064, 4.223, 12.918], [4.064, 1.408, 12.918], [1.355, 12.67, 12.918], [1.355, 9.854, 12.918], [1.355, 7.039, 12.918], [1.355, 4.223, 12.918], [1.355, 1.408, 12.918], [0.0, 0.0, 10.946], [0.0, 11.262, 10.946], [0.0, 8.446, 10.946], [0.0, 5.631, 10.946], [0.0, 2.816, 10.946], [5.418, 0.0, 10.946], [5.418, 11.262, 10.946], [5.418, 8.446, 10.946], [5.418, 5.631, 10.946], [5.418, 2.816, 10.946], [2.709, 0.0, 10.946], [2.709, 11.262, 10.946], [2.709, 8.446, 10.946], [2.709, 5.631, 10.946], [2.709, 2.816, 10.946], [1.355, 1.408, 8.986], [1.355, 12.67, 8.986], [1.355, 9.854, 8.986], [1.355, 7.039, 8.986], [1.355, 4.223, 8.986], [6.773, 1.408, 8.986], [6.773, 12.67, 8.986], [6.773, 9.854, 8.986], [6.773, 7.039, 8.986], [6.773, 4.223, 8.986], [4.064, 1.408, 8.986], [4.064, 12.67, 8.986], [4.064, 9.854, 8.986], [4.064, 7.039, 8.986], [4.064, 4.223, 8.986], [2.709, 2.816, 7.061], [2.709, 0.0, 7.061], [2.709, 11.262, 7.061], [2.709, 8.446, 7.061], [2.709, 5.631, 7.061], [0.0, 2.816, 7.061], [0.0, 0.0, 7.061], [0.0, 11.262, 7.061], [0.0, 8.446, 7.061], [0.0, 5.631, 7.061], [5.418, 2.816, 7.061], [5.418, 0.0, 7.061], [5.418, 11.262, 7.061], [5.418, 8.446, 7.061], [5.418, 5.631, 7.061]]}}, {"contact_thickness": "6 planes", "contact_strains": [0.0145, -0.0238], "area_A2": 114.42, "weight": 0.5, "values": {"electron_barrier_eV": 0.947, "hole_barrier_eV": 1.176, "work_function_of_slab_underside_eV": 5.824, "vacuum_level_change_on_adding_sheet_eV": -1.361, "rigid_work_of_separation_J_per_m2": 1.573, "spacing_between_outer_planes_A": 2.309}, "largest_force_eV_per_A": 0.006, "structure_from_learned_potential": {"cell_A": [[8.128, 0.0, 0.0], [-0.0, 14.078, 0.0], [0.0, 0.0, 31.396]], "symbols": ["Ga", "Ga", "Te", "Te", "Ga", "Ga", "Te", "Te", "Ga", "Ga", "Te", "Te", "Ga", "Ga", "Te", "Te", "Ga", "Ga", "Te", "Te", "Ga", "Ga", "Te", "Te", "Ga", "Ga", "Te", "Te", "Ga", "Ga", "Te", "Te", "Pt", "Pt", "Pt", "Pt", "Pt", "Pt", "Pt", "Pt", "Pt", "Pt", "Pt", "Pt", "Pt", "Pt", "Pt", "Pt", "Pt", "Pt", "Pt", "Pt", "Pt", "Pt", "Pt", "Pt", "Pt", "Pt", "Pt", "Pt", "Pt", "Pt", "Pt", "Pt", "Pt", "Pt", "Pt", "Pt", "Pt", "Pt", "Pt", "Pt", "Pt", "Pt", "Pt", "Pt", "Pt", "Pt", "Pt", "Pt", "Pt", "Pt", "Pt", "Pt", "Pt", "Pt", "Pt", "Pt", "Pt", "Pt", "Pt", "Pt", "Pt", "Pt", "Pt", "Pt", "Pt", "Pt", "Pt", "Pt", "Pt", "Pt", "Pt", "Pt", "Pt", "Pt", "Pt", "Pt", "Pt", "Pt", "Pt", "Pt", "Pt", "Pt", "Pt", "Pt", "Pt", "Pt", "Pt", "Pt", "Pt", "Pt"], "positions_A": [[8.109, 13.857, 22.879], [8.113, 13.803, 20.405], [8.11, 16.19, 24.234], [8.111, 16.305, 19.453], [12.173, 13.954, 22.979], [12.174, 13.941, 20.527], [12.173, 16.233, 24.385], [12.182, 16.316, 19.221], [10.175, 17.435, 23.092], [10.212, 17.432, 20.661], [10.126, 19.769, 24.396], [10.122, 19.776, 19.425], [8.108, 20.945, 23.094], [8.111, 21.057, 20.656], [8.111, 23.336, 24.284], [8.117, 23.382, 19.341], [14.171, 17.434, 23.095], [14.141, 17.436, 20.666], [14.214, 19.772, 24.392], [14.214, 19.783, 19.442], [12.167, 20.956, 23.141], [12.161, 20.91, 20.714], [12.173, 23.314, 24.381], [12.181, 23.118, 19.216], [10.183, 24.458, 23.005], [10.259, 24.454, 20.55], [10.141, 26.827, 24.23], [10.228, 26.788, 19.157], [14.165, 24.455, 23.006], [14.101, 24.451, 20.553], [14.206, 26.826, 24.229], [14.125, 26.786, 19.161], [5.424, 11.234, 16.927], [5.431, 8.454, 16.94], [5.421, 5.629, 16.946], [5.431, 2.812, 16.937], [5.429, 0.045, 16.923], [2.702, 11.235, 16.927], [2.69, 8.452, 16.938], [2.719, 5.632, 16.944], [2.692, 2.814, 16.932], [2.7, 0.043, 16.923], [-0.001, 11.267, 16.937], [-0.003, 8.362, 16.933], [0.004, 5.611, 16.947], [-0.001, 2.852, 16.962], [0.0, -0.016, 16.899], [6.773, 12.67, 14.941], [6.773, 9.854, 14.941], [6.773, 7.039, 14.941], [6.773, 4.223, 14.941], [6.773, 1.408, 14.941], [4.064, 12.67, 14.941], [4.064, 9.854, 14.941], [4.064, 7.039, 14.941], [4.064, 4.223, 14.941], [4.064, 1.408, 14.941], [1.355, 12.67, 14.941], [1.355, 9.854, 14.941], [1.355, 7.039, 14.941], [1.355, 4.223, 14.941], [1.355, 1.408, 14.941], [0.0, 0.0, 12.937], [0.0, 11.262, 12.937], [0.0, 8.446, 12.937], [0.0, 5.631, 12.937], [0.0, 2.816, 12.937], [5.418, 0.0, 12.937], [5.418, 11.262, 12.937], [5.418, 8.446, 12.937], [5.418, 5.631, 12.937], [5.418, 2.816, 12.937], [2.709, 0.0, 12.937], [2.709, 11.262, 12.937], [2.709, 8.446, 12.937], [2.709, 5.631, 12.937], [2.709, 2.816, 12.937], [1.355, 1.408, 10.935], [1.355, 12.67, 10.935], [1.355, 9.854, 10.935], [1.355, 7.039, 10.935], [1.355, 4.223, 10.935], [6.773, 1.408, 10.935], [6.773, 12.67, 10.935], [6.773, 9.854, 10.935], [6.773, 7.039, 10.935], [6.773, 4.223, 10.935], [4.064, 1.408, 10.935], [4.064, 12.67, 10.935], [4.064, 9.854, 10.935], [4.064, 7.039, 10.935], [4.064, 4.223, 10.935], [2.709, 2.816, 8.938], [2.709, 0.0, 8.938], [2.709, 11.262, 8.938], [2.709, 8.446, 8.938], [2.709, 5.631, 8.938], [0.0, 2.816, 8.938], [0.0, 0.0, 8.938], [0.0, 11.262, 8.938], [0.0, 8.446, 8.938], [0.0, 5.631, 8.938], [5.418, 2.816, 8.938], [5.418, 0.0, 8.938], [5.418, 11.262, 8.938], [5.418, 8.446, 8.938], [5.418, 5.631, 8.938], [4.064, 4.223, 7.0], [4.064, 1.408, 7.0], [4.064, 12.67, 7.0], [4.064, 9.854, 7.0], [4.064, 7.039, 7.0], [1.355, 4.223, 7.0], [1.355, 1.408, 7.0], [1.355, 12.67, 7.0], [1.355, 9.854, 7.0], [1.355, 7.039, 7.0], [6.773, 4.223, 7.0], [6.773, 1.408, 7.0], [6.773, 12.67, 7.0], [6.773, 9.854, 7.0], [6.773, 7.039, 7.0]]}, "structure_after_dft": {"cell_A": [[8.128, 0.0, 0.0], [-0.0, 14.078, 0.0], [0.0, 0.0, 31.396]], "symbols": ["Ga", "Ga", "Te", "Te", "Ga", "Ga", "Te", "Te", "Ga", "Ga", "Te", "Te", "Ga", "Ga", "Te", "Te", "Ga", "Ga", "Te", "Te", "Ga", "Ga", "Te", "Te", "Ga", "Ga", "Te", "Te", "Ga", "Ga", "Te", "Te", "Pt", "Pt", "Pt", "Pt", "Pt", "Pt", "Pt", "Pt", "Pt", "Pt", "Pt", "Pt", "Pt", "Pt", "Pt", "Pt", "Pt", "Pt", "Pt", "Pt", "Pt", "Pt", "Pt", "Pt", "Pt", "Pt", "Pt", "Pt", "Pt", "Pt", "Pt", "Pt", "Pt", "Pt", "Pt", "Pt", "Pt", "Pt", "Pt", "Pt", "Pt", "Pt", "Pt", "Pt", "Pt", "Pt", "Pt", "Pt", "Pt", "Pt", "Pt", "Pt", "Pt", "Pt", "Pt", "Pt", "Pt", "Pt", "Pt", "Pt", "Pt", "Pt", "Pt", "Pt", "Pt", "Pt", "Pt", "Pt", "Pt", "Pt", "Pt", "Pt", "Pt", "Pt", "Pt", "Pt", "Pt", "Pt", "Pt", "Pt", "Pt", "Pt", "Pt", "Pt", "Pt", "Pt", "Pt", "Pt", "Pt", "Pt"], "positions_A": [[8.108, 13.881, 22.862], [8.104, 13.82, 20.386], [8.109, 16.217, 24.181], [8.11, 16.316, 19.4], [12.168, 13.959, 22.917], [12.157, 13.938, 20.455], [12.171, 16.249, 24.297], [12.176, 16.331, 19.146], [10.167, 17.461, 23.037], [10.216, 17.458, 20.601], [10.125, 19.798, 24.312], [10.088, 19.806, 19.351], [8.107, 20.976, 23.022], [8.101, 21.144, 20.571], [8.109, 23.344, 24.249], [8.111, 23.475, 19.232], [14.178, 17.457, 23.039], [14.134, 17.454, 20.604], [14.212, 19.8, 24.304], [14.223, 19.812, 19.376], [12.165, 20.973, 23.061], [12.149, 20.956, 20.624], [12.172, 23.323, 24.308], [12.175, 23.168, 19.119], [10.168, 24.463, 22.968], [10.262, 24.487, 20.505], [10.14, 26.839, 24.174], [10.189, 26.811, 19.067], [14.178, 24.46, 22.969], [14.088, 24.483, 20.506], [14.2, 26.839, 24.169], [14.135, 26.814, 19.082], [5.424, 11.237, 16.908], [5.442, 8.451, 16.92], [5.416, 5.628, 16.922], [5.444, 2.816, 16.922], [5.426, 0.053, 16.903], [2.708, 11.237, 16.905], [2.681, 8.449, 16.917], [2.728, 5.629, 16.919], [2.678, 2.818, 16.92], [2.706, 0.052, 16.902], [0.001, 11.28, 16.959], [-0.003, 8.369, 16.9], [0.004, 5.608, 16.913], [-0.003, 2.829, 16.935], [0.0, -0.036, 16.851], [6.773, 12.67, 14.914], [6.773, 9.854, 14.914], [6.773, 7.039, 14.914], [6.773, 4.223, 14.914], [6.773, 1.408, 14.914], [4.064, 12.67, 14.914], [4.064, 9.854, 14.914], [4.064, 7.039, 14.914], [4.064, 4.223, 14.914], [4.064, 1.408, 14.914], [1.355, 12.67, 14.914], [1.355, 9.854, 14.914], [1.355, 7.039, 14.914], [1.355, 4.223, 14.914], [1.355, 1.408, 14.914], [0.0, 0.0, 12.937], [0.0, 11.262, 12.937], [0.0, 8.446, 12.937], [0.0, 5.631, 12.937], [0.0, 2.816, 12.937], [5.418, 0.0, 12.937], [5.418, 11.262, 12.937], [5.418, 8.446, 12.937], [5.418, 5.631, 12.937], [5.418, 2.816, 12.937], [2.709, 0.0, 12.937], [2.709, 11.262, 12.937], [2.709, 8.446, 12.937], [2.709, 5.631, 12.937], [2.709, 2.816, 12.937], [1.355, 1.408, 10.966], [1.355, 12.67, 10.966], [1.355, 9.854, 10.966], [1.355, 7.039, 10.966], [1.355, 4.223, 10.966], [6.773, 1.408, 10.966], [6.773, 12.67, 10.966], [6.773, 9.854, 10.966], [6.773, 7.039, 10.966], [6.773, 4.223, 10.966], [4.064, 1.408, 10.966], [4.064, 12.67, 10.966], [4.064, 9.854, 10.966], [4.064, 7.039, 10.966], [4.064, 4.223, 10.966], [2.709, 2.816, 9.004], [2.709, 0.0, 9.004], [2.709, 11.262, 9.004], [2.709, 8.446, 9.004], [2.709, 5.631, 9.004], [0.0, 2.816, 9.004], [0.0, 0.0, 9.004], [0.0, 11.262, 9.004], [0.0, 8.446, 9.004], [0.0, 5.631, 9.004], [5.418, 2.816, 9.004], [5.418, 0.0, 9.004], [5.418, 11.262, 9.004], [5.418, 8.446, 9.004], [5.418, 5.631, 9.004], [4.064, 4.223, 7.073], [4.064, 1.408, 7.073], [4.064, 12.67, 7.073], [4.064, 9.854, 7.073], [4.064, 7.039, 7.073], [1.355, 4.223, 7.073], [1.355, 1.408, 7.073], [1.355, 12.67, 7.073], [1.355, 9.854, 7.073], [1.355, 7.039, 7.073], [6.773, 4.223, 7.073], [6.773, 1.408, 7.073], [6.773, 12.67, 7.073], [6.773, 9.854, 7.073], [6.773, 7.039, 7.073]]}}], "notes_on_the_results": {"notes": ["the sheet is chemically bound, by over 1 J/m², so mixed states may lie in its gap, and the barriers only say where the free sheet's edges would lie"]}, "run_times": ["starting structure from the learned potential PET-MAD, 2 runs (107 to 122 atoms): 66 to 81 s each on 16 vCPUs (Intel Xeon).", "r²SCAN+rVV10 relaxation in our DFT code, 2 runs (107 to 122 atoms): 423 to 693 s each on 60 vCPUs (AMD EPYC).", "r²SCAN+rVV10 single point in our DFT code, 2 runs (107 to 122 atoms): 178 to 205 s each on 60 vCPUs (AMD EPYC).", "r²SCAN+rVV10 single points on the whole and its two parts in our DFT code, 2 runs (107 to 122 atoms): 138 to 165 s each on 60 vCPUs (AMD EPYC)."]}